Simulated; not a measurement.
{"formula": "Li3LaSm2Se6", "space_group": "C2/m", "property": "refractive index and optical absorption", "method": {"name": "r²SCAN by independent particles, moved to HSE06's gap, without excitons, local fields, phonons or spin–orbit coupling", "program": "our DFT code", "known_error": "We have no test with 4f electrons held in the core, and in our tests on 54 other crystals with direct gaps over 1.2 eV, it missed the refractive index measured below the gap by 3% on average."}, "notes": ["The 4f electrons of Sm are held in the core, so every transition from or to them is missing, and the real crystal can absorb light below these onsets. r²SCAN misplaces the f levels of La, so the transitions from or to them are unreliable.", "The onsets share the error of HSE06's gap. In our tests on six semiconductors with 4f electrons in the core, HSE06's gap was narrower than the measured one, mostly an edge of absorption, by 0.35 eV on average and by up to 0.6.", "Coordinates of k are in the reciprocal axes of the conventional cell.", "The remaining notes are on the crystal's structure and ground state.", "Sm is calculated as trivalent, with its 4f electrons held in the core, so their moment and levels are left out. Its PAW file is pslibrary's, regenerated with an added f projector that was set by agreement with VASP.", "Sm's empty 4f level may really lie below the conduction band, and narrow the gap.", "The gap in r²SCAN is typically 20 to 30% too narrow, by our tests."], "caution": "Some of these results are doubtful; see the notes after them.", "structure": {"cell": {"a": 7.266, "b": 12.598, "c": 6.952, "beta": 110.28}, "sites": [["Li", "2a", 0, 0, 0], ["Li", "4g", 0, 0.3285, 0], ["La", "2d", 0, 0.5, 0.5], ["Sm", "4h", 0, 0.1663, 0.5], ["Se", "4i", 0.2444, 0, 0.7577], ["Se", "8j", 0.2447, 0.1706, 0.244]], "relaxed_in": "r²SCAN", "starting_structure": "a calculated one from the Alexandria database"}, "values": {"refractive_index_at_long_wavelengths": 2.48, "electronic_permittivity": 6.14, "refractive_index_at_589_nm": 2.67, "refractive_index_at_589_nm_by_polarisation": {"perpendicular to the ab plane": 2.58, "along a": 2.71, "along b": 2.71}, "birefringence_at_long_wavelengths": 0.104, "birefringence_at_589_nm": 0.133, "abbe_number": null, "onset_of_direct_absorption_at_1_per_μm_eV": 3.2, "onset_above_band_gap_eV": 0.92, "onset_of_direct_absorption_at_10_per_μm_eV": 3.28, "direct_absorption_at_589_nm_per_μm": 0, "efficiency_of_an_ideal_solar_cell_0.5_μm_thick_by_direct_absorption_percent": 2.2}, "ground_state": {"method": "r²SCAN", "program": "our DFT code", "energy_above_hull_meV_per_atom": 12, "magnetic_order_without_4f_moments": "none"}, "notes_on_the_results": {"notes": ["Every transition is moved up by 0.41 eV, which makes the least direct gap 2.78 eV, as in HSE06. The band gap in HSE06 is 2.29 eV, and without phonons nothing is absorbed between the two.", "The transition across r²SCAN's least direct gap, at a point near k = (0.47, 0.54, −0.5), is forbidden or nearly so: its Kane energy 2|p|²/m is under 0.01 eV. The first transition at that point whose mean Kane energy is 1 eV or more lies 0.46 eV higher.", "Direct absorption that is under 1 per μm, but can still matter in a thick piece, begins at the least direct gap of 2.78 eV.", "The polarisations' onsets lie close together: their spread, from where one reaches 1 per μm to where all do, is 0.03 eV.", "Up to 10 eV, the mean ε₂, smoothed by 0.1 eV, has peaks of 9.6 at 3.9 eV and 12 at 6.3 eV.", "The mean index rises by 0.1802 from 656 to 486 nm, for an Abbe number of 9.3, which doesn't count, since with phonons the crystal would absorb some of that light across its indirect gap.", "Sunlight (AM1.5G) offers 9.2 mA/cm² above the band gap of 2.29 eV, of which a film 500 nm thick on a mirror, with no reflection at its front, absorbs 1.2 by direct transitions. With only the radiative loss of a perfect absorber with that gap, a film's efficiency would be 2.2%. With so indirect a gap a real film also absorbs with a phonon's help, as silicon does, and could be far more efficient."]}, "run_times": {"this_property": ["Our DFT code, HSE06 single point with band energies (12 atoms, 36 k-points, bands at 4 k-points): 2.2 min on 16 vCPUs (Intel Xeon).", "Our DFT code, r²SCAN single point with independent-particle optics (12 atoms, 4×4×4 k-mesh, 146 bands, k·p interpolation between the k-points): 2.6 min on 4 vCPUs (Intel Xeon).", "Our DFT code, r²SCAN single point with independent-particle optics (12 atoms, 4×4×4 k-mesh, 1 k-point for the optics, 44 empty bands): 44 s on 4 vCPUs (Intel Xeon).", "Together these used 48 vCPU-minutes."]}}